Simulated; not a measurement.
{"formula": "C", "space_group": "Fd-3m", "property": "point defect", "of": {"defect": "Bi on C's site"}, "method": {"name": "HSE06 supercell at one k-point, with the atoms relaxed from where r²SCAN left them after a search in PBEsol, and corrected for its size, with r²SCAN's changes of energy in a larger supercell of 280 atoms", "program": "VASP 6.6.1, with our DFT code for the band gap and the permittivities, and pydefect 0.10.1 for the correction", "known_error": "This sort of defect wasn't checked systematically, but donors' levels deeper than 0.1 eV were 0.3 eV from measured ones on average, and anion vacancies' 0.5 eV; those tests had no larger supercell and no relaxation in the hybrid. This method failed a later check on impurities of many sorts, though it would have passed without the cases in Ge. It missed 11 of 52 measured levels, and we allowed at most a fifth. With each missed one put at a band edge, it was off by 17% of the gap on average, and a guess of mid-gap by 24%. That leaves out 54 more, which it hadn't settled or hadn't been run for. Of the 33 in hosts other than Ge it missed 2, and was off by 9%, against that guess's 24%."}, "notes": ["Charges from +1 to −1 were calculated, in a supercell of 128 atoms whose images lie 10.1 Å apart. There, at one mean-value k-point, away from Γ, VASP relaxed nine defect structures with PBEsol, and then, with r²SCAN, the best at each charge that the defect held. A relaxation stops, often at its first step in the second functional, once it is predicted to gain under 4 meV more in the first or 8 meV in the second, and that gain is counted. One that runs out of steps may have up to 50 meV left. The size correction (after Kumagai and Oba) uses a static permittivity of 5.8.", "Spin–orbit coupling is left out, and could move a level in the 6p shell of Bi by half an eV or more, though hardly one in its 6s shell.", "The remaining notes are on the crystal's structure and ground state.", "A real form can lie above another if it is made at high pressure or temperature. DFT can also misrank two forms, as r²SCAN puts rutile above anatase, and hcp Co above bcc.", "The gap in r²SCAN is typically 20 to 30% too narrow, by our tests."], "caution": "Some of these results are doubtful; see the notes after them.", "values": {"host_band_gap_eV": 5.3, "stable_charges": [1, 0], "transition_levels": [{"charges": "+1/0", "above_valence_band_eV": 4.58, "below_conduction_band_eV": 0.72}], "capture_of_a_carrier": {"charge_before": 0, "captures": "hole", "zero_phonon_line_eV": 4.58, "relaxation_energy_eV": 0.32, "mean_phonon_energy_meV": 133, "huang_rhys_factor": 2.4, "classical_barrier_to_nonradiative_capture_eV": 14.35, "emission_peak_if_radiative_eV": 4.27, "emission_width_at_300_K_eV": 0.49}}, "structure": {"origin_choice": 2, "cell": {"a": 3.56}, "sites": [["C", "8a", 0.125, 0.125, 0.125]], "relaxed_in": "r²SCAN", "starting_structure": "a measured one from the Crystallography Open Database"}, "ground_state": {"method": "r²SCAN", "program": "our DFT code", "energy_above_hull_meV_per_atom": 113, "magnetic_order": "none"}, "notes_on_the_results": {"notes": ["VASP then relaxed the perfect cell and three of the defect's structures in HSE06, on the same lattice. The perfect cell's atoms hardly moved. The valence-band top is the perfect cell's highest level, moved by r²SCAN's step from its k-point to the true top, and the gap of 5.3 eV is HSE06's by our DFT code.", "With r²SCAN, VASP also relaxed the states that are stable or nearly so in a larger supercell, of 280 atoms whose images lie 12.8 Å apart, and corrected them likewise. That changed their energies by −0.53 eV at +1, −0.70 eV at 0 and −0.92 eV at −1. HSE06 wasn't run in that cell, and its energies at those charges are given the same changes. A still larger cell might move a level by up to as much again, either way.", "As the Fermi level rises through the gap, the defect's charge goes from +1 to 0. (+1/0) lies 4.58 eV above the valence-band top and 0.72 eV below the conduction-band bottom. No negative state was found to be stable in the gap (though the crossing (0/−1) lies only 0.01 eV inside the conduction band).", "Counting from the valence-band top, the study from r²SCAN's energies, in the same gap, has (+1/0) at 4.39 eV; (0/−1) at 5.16 eV.", "At a charge of +1, it has 4 C at 1.92 Å, where C had 4 C at 1.54 Å. At a charge of 0, with one unpaired electron and 77% of the atoms' spin on four C and one Bi, it has 4 C at 1.96 Å, where C had 4 C at 1.54 Å.", "The defect's own relaxation in HSE06 gained 0.00 eV at +1, 0.02 eV at 0 and 0.02 eV at −1.", "At a charge of 0 the defect can capture a hole from the valence-band top, which frees 4.58 eV. The atoms then move, by 0.8 amu^½ Å in mass-weighted distance, and give 0.32 eV to phonons, so the emission peaks at 4.27 eV. By the forces that set off that motion, the phonons' mean energy is 133 meV, and so the Huang–Rhys factor is 2.4. That makes the band 0.48 eV wide at half its height in the cold, and 0.49 eV at 300 K. The two states' parabolas cross 14.4 eV up, which is the classical barrier to capture without light. Any error in HSE06's gap passes into these energies. Stiff modes rule the phonons' mean energy, so the Huang–Rhys factor is a lower bound. In our one test, HSE06 put the emission of C in GaN 0.6 eV too low.", "At a charge of +1, 0 and −1 the larger supercell changed the energy by far more than is usual, so the two cells may have relaxed to different structures, and the energies and levels there are less sure. Only the nearest neighbours are listed, so longer bonds may be left out.", "HSE06 often makes so wide a gap too narrow, by a few tenths of an eV or, in the widest, by over 2 eV, so levels may lie further from one edge or both than is given, and one just inside the true gap may be missed.", "The functionals r²SCAN and HSE06 agree that this defect can turn positive (a donor level), but not on whether it can also turn negative (an acceptor level): in r²SCAN it is stable at a charge of +1, 0 and −1; in HSE06 at +1 and 0. A level counts here however deep it is, and needn't dope the crystal. The one level that can be compared is (+1/0): r²SCAN and HSE06 put it 83% and 86% of the way up their gaps, and differ by 3% of the gap. These results aren't independent: the hybrid starts from r²SCAN's structures and spins and tries no other charge, and r²SCAN takes HSE06's band edges. The defect wasn't calculated in DD-RSH-CAM.", "Across a series of dopants on C's site in this crystal, r²SCAN, HSE06 and DD-RSH-CAM agree on the trend of the levels that all three give as values. Among 16 dopants, 226 pairs of those levels have the same charges and lie at least 5% of the gap apart in some functional, and all three put 226 of these pairs in the same order. That leaves out any level that one of them doesn't settle, on which they may agree less. On whether a dopant can turn positive, negative, both or neither anywhere in the gap, they agree for 14 of the 15 whose stable charges all three give.", "The remaining notes are on the crystal's structure and ground state.", "Another structure of this formula, a measured one (COD 1200018) in space group R-3m, whose strongest bonds, judged by their lengths, form layers, lies 113 meV per atom below the crystal."]}, "run_times": {"this_property": ["Our DFT code, r²SCAN single point (2 atoms, 9×9×9 k-mesh): 3 s on 4 vCPUs (AMD EPYC).", "Our DFT code, HSE06 single point with band energies (2 atoms, 432 k-points, bands at 2 k-points): 3 s on 16 vCPUs (Intel Xeon).", "Our DFT code, r²SCAN single point with band energies (2 atoms, 12×12×12 k-mesh, bands at 4 k-points): 2 s on 4 vCPUs (AMD EPYC).", "Our DFT code, r²SCAN DFPT Γ-point phonons, permittivity and Born charges with their ground state (2 atoms, 9×9×9 k-mesh, further k-points of its own for the field's response): 4 s on 4 vCPUs (AMD EPYC).", "pydefect, finite-size charge corrections, 15 runs: 2 to 3 s each on 4 vCPUs, summing to 31 s.", "Its runs, timed or not, include those on the perfect crystal, and the semilocal search for the defect's structures."]}}